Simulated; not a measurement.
{"formula": "Y3Cu3Al8", "space_group": "Immm", "property": "optical response and colour of a metal", "method": {"name": "r²SCAN", "program": "dft", "known_error": "In our tests on 21 metals, its reflectance near 633 nm missed the measured one by 4 percentage points in the median, but by 19 to 28 in copper, TiN and AuAl₂, and in an earlier test by 38 in VN."}, "notes": ["The spectrum is that of independent particles, without local fields or spin–orbit coupling. The free electrons' damping isn't calculated, but taken as 0.1 eV. The transitions between bands are smeared by 0.1 eV, and their lifetimes, which would smooth peaks and dips, are left out.", "A reflectance is a flat surface's at normal incidence, and the colour is that of its mirror reflection in daylight. They and ε are means over polarisations. The film is free-standing and has that mean ε, and the sunlight is AM1.5G. The sphere is far smaller than the wavelength, and a value for a range is a mean over photon energy. The dip is the lowest clear local minimum from 390 to 750 nm, and its place is only rough.", "r²SCAN puts the filled d bands of Cu too high, so any transitions from them begin too low, in a true metal by some tenths of an eV.", "The lowest plasmon is taken as the first energy at which ε₁ rises through zero with an ε₂ under 2, or under 5 if that zero is sharp. The strongest peak of energy loss can lie far higher. Over 8 eV ε₁ often grazes zero, so the plasmon can be many eV wide, and another zero could have counted. Its energy hasn't been tested against measurement."], "structure": {"cell": {"a": 4.257, "b": 9.772, "c": 12.153}, "sites": [["Y", "2a", 0, 0, 0], ["Y", "4i", 0, 0, 0.311], ["Cu", "2d", 0.5, 0, 0.5], ["Cu", "4h", 0, 0.2106, 0.5], ["Al", "8l", 0, 0.2886, 0.1186], ["Al", "8l", 0, 0.3639, 0.3395]], "relaxed_in": "r²SCAN", "starting_structure": "a calculated one from the Alexandria database"}, "values": {"unscreened_plasma_energy_of_free_electrons_eV": 3.43, "least_unscreened_plasma_energy_over_polarisations_eV": 2.68, "polarisation_of_plasmon_and_onset": "along b", "lowest_plasmon_eV": 14.33, "interband_onset_eV": null, "reflectance_percent": {"450 nm": 57, "550 nm": 56, "633 nm": 57, "650 nm": 56}, "permittivity_at_633_nm": {"ε1": 3.4, "ε2": 28}, "dip_in_reflectance": {"wavelength_nm": 720, "reflectance_percent": 55}, "interband_ε2": {"0.5 eV": 44, "0.75 eV": 38, "1 eV": 34, "1.25 eV": 31, "1.5 eV": 27, "2 eV": 28, "3 eV": 20, "5 eV": 7.4}, "colour_CIELAB": {"L*": 80, "a*": 1, "b*": 0, "C*": 1}, "sunlight_absorbed_by_an_opaque_piece_percent": 42, "daylight_through_a_10_nm_film_percent": 18, "width_of_hyperbolic_range_eV": 0.0, "absorption_of_a_small_sphere_in_water_um2_per_um3": {"400 to 700 nm": 11, "700 to 1350 nm": 4.6}, "mean_interband_ε2_from_800_to_2500_nm": 34}, "ground_state": {"method": "r²SCAN", "program": "dft", "energy_above_hull_meV_per_atom": 62, "magnetic_order": "none"}, "notes_on_the_results": {"notes": ["The free electrons' plasma energy is 3.43 eV (3.7 along a, 3.8 along b and 2.7 along c). The plasmon is given for light polarised along b, where the crystal conducts best. That polarisation's ε₁ first rises through zero at 0.75 eV, but with an ε₂ of 38 that is too damped to count as a plasmon. The lowest zero that is sharp, or has little loss, is the plasmon at 14.33 eV.", "For light polarised along b, the ε₂ of the transitions between bands is already over 1 at 0.3 eV, the lowest energy that is looked at, so no onset is given. A clear window, in which it stays under 1 just above the plasmon, is looked for only where the plasmon lies under 5 eV.", "At 633 nm, depending on the polarisation, it reflects 55% along a, 54% along b and 62% along c, a contrast of 7 points by the unrounded values.", "The absorption of a small sphere of it in water has no strong, clear peak between 0.5 and 5 eV, but rises to 70 μm² per μm³ by 5 eV. The sphere's plasmon needs ε₁ near −3.5 and a small ε₂.", "From 0.45 eV to 0.97 eV, ε₁ is negative for one polarisation and positive for another, and that is the widest of several such stretches. But to count as hyperbolic it has to be larger in size than ε₂ in both, and no such range is 0.05 eV wide. Within that stretch it comes nearest at 0.60 eV, where ε is −33 + 43i along a, −18 + 40i along b and 25 + 45i along c."]}, "run_times": {"this_property": ["r²SCAN single point with independent-particle optics (14 atoms, 288 k-points, 144-point k-mesh for the optics, 148 bands, k·p interpolation between the k-points): 2.0 min on 4 vCPUs (AMD EPYC)."]}}